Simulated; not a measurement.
{"formula": "LuVO4", "space_group": "I4_1/amd", "property": "point defect", "of": {"defect": "Mo on V's site"}, "method": {"name": "DD-RSH-CAM supercell at one k-point, with the atoms held where r²SCAN left them after a search in PBEsol, and corrected for its size", "program": "VASP 6.6.1, with our DFT code for the band gap and the permittivities, and pydefect 0.10.1 for the correction", "known_error": "Seventeen donors' levels were 0.19 eV from measured ones on average, but the six deeper than 0.1 eV were 0.4 off and the worst 1.7."}, "notes": ["Charges from +1 to −1 were calculated, in a supercell of 72 atoms whose images lie 9.9 Å apart. There, at one mean-value k-point, away from Γ, VASP relaxed seven defect structures with PBEsol, and then, with r²SCAN, the best at each charge that the defect held. A relaxation stops, often at its first step in the second functional, once it is predicted to gain under 4 meV more in the first or 8 meV in the second, and that gain is counted. One that runs out of steps may have up to 50 meV left. The size correction (after Kumagai and Oba) uses a static permittivity of 9.4 to 16.0 by axis.", "Only the nearest neighbours are listed, so longer bonds may be left out.", "The remaining notes are on the crystal's structure and ground state.", "In our tests on thirteen oxides of pentavalent V, the gap in r²SCAN was from 13% narrower than the measured one to 30% wider, and more often wider."], "caution": "Some of these results are doubtful; see the notes after them.", "values": {"host_band_gap_eV": 5.99, "stable_charges": [1, 0], "further_charges_may_be_stable": true, "transition_levels": [{"charges": "+1/0", "above_valence_band_eV": 4.66, "below_conduction_band_eV": 1.33}]}, "structure": {"origin_choice": 2, "cell": {"a": 7.016, "c": 6.215}, "sites": [["Lu", "4a", 0, 0.75, 0.125], ["V", "4b", 0, 0.25, 0.375], ["O", "16h", 0, 0.0631, 0.1996]], "relaxed_in": "r²SCAN", "starting_structure": "a measured one from the Crystallography Open Database"}, "ground_state": {"method": "r²SCAN", "program": "our DFT code", "energy_above_hull_meV_per_atom": 0, "magnetic_order": "none"}, "notes_on_the_results": {"notes": ["VASP then ran DD-RSH-CAM on two of the defect's structures and on the perfect cell, with the atoms held. Those are the states that were stable in r²SCAN or might become so, and the hybrid hasn't tested any other charge. The valence-band top is the perfect cell's highest level, moved by r²SCAN's step from its k-point to the true top, and the gap of 6.0 eV is DD-RSH-CAM's by our DFT code. DD-RSH-CAM's share of exact exchange falls from 100% at short range to 24% at long range, which is the inverse of the crystal's electronic permittivity, and is half way between at 0.3 Å. Where a band edge is made of d levels whose shell isn't full, DD-RSH-CAM's gap can be far too wide: by 1 to 3 eV in the monoxides from MnO to NiO (Liu et al., 2020, J. Phys.: Condens. Matter 32, 015502). In our tests it is 0.7 eV too wide in TiO₂, whose shell is empty, and in LiCoO₂, whose cobalt has no moment, it is 6.5 eV where HSE06 gives 4.2.", "As the Fermi level rises through the gap, the defect's charge goes from +1 to 0. (+1/0) lies 4.66 eV above the valence-band top and 1.33 eV below the conduction-band bottom. No negative state was found to be stable in the gap (but no starting structure put a second electron into the first one's distortion).", "Counting from the valence-band top, the study from r²SCAN's energies, in HSE06's gap of 4.5 eV, has (+1/0) at 3.63 eV. That puts (+1/0) 0.85 eV below HSE06's conduction-band bottom. That study's energy at a charge of 0 isn't plain r²SCAN's, whose self-interaction tends to spread a carrier. The trapped electron's energy is taken from its orbital, as calculated in the same structure without that carrier.", "At a charge of +1, it has 4 O at 1.75 Å, where V had 4 O at 1.71 Å. At a charge of 0, with one unpaired electron and 84% of the atoms' spin on one Mo, it has 4 O at 1.81 Å, where V had 4 O at 1.71 Å.", "With self-interaction taken out, the study in r²SCAN traps an electron 0.85 eV from the conduction-band bottom, at a charge of 0. Methods can differ by half an eV or more on such a carrier, even on one structure.", "Where Mo has a partly filled d or f shell, its levels are less sure, since its structures and spins are r²SCAN's, and a hybrid too can misplace such a shell. At a charge of −1 the extra electrons spread widely from each of the search's usual starting structures that settled in PBEsol, whose conduction band lies too low. So three distorted starting structures were relaxed again at a k-point where that band lies 0.26 eV higher. None gave a settled structure with those electrons localised in the gap. A DX centre isn't ruled out."]}, "run_times": {"this_property": ["Our DFT code, r²SCAN DFPT permittivity and Born charges with their ground state (12 atoms, 4×4×4 k-mesh, further k-points of its own for the field's response): 43 s on 4 vCPUs (Intel Xeon).", "Our DFT code, RPA@r²SCAN dielectric matrix at one q-point with its ground state (12 atoms, 4 k-points, 638 empty bands, 150 eV screening cutoff): 16 s on 16 vCPUs (Intel Xeon).", "Our DFT code, DD-RSH-CAM single point (12 atoms, 32 k-points): 13 s on 16 vCPUs (AMD EPYC).", "Our DFT code, r²SCAN single point (12 atoms, 4×4×4 k-mesh): 7 s on 4 vCPUs (AMD EPYC).", "Our DFT code, HSE06 single point (12 atoms, 32 k-points): 12 s on 16 vCPUs (AMD EPYC).", "Our DFT code, r²SCAN single point with band energies (12 atoms, 5×5×5 k-mesh, bands at 4 k-points): 6 s on 4 vCPUs (AMD EPYC).", "Our DFT code, r²SCAN DFPT Γ-point phonons, permittivity and Born charges with their ground state (12 atoms, 4×4×4 k-mesh, further k-points of its own for the field's response): 11 s on 16 vCPUs (AMD EPYC).", "pydefect, finite-size charge corrections, 11 runs: 2 to 4 s each on 4 vCPUs, summing to 26 s.", "Its runs, timed or not, include those on the perfect crystal, and the semilocal search for the defect's structures."]}}